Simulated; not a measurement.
{"material": "amorphous SiO₂/largely crystalline HfO₂ with an oxide layer of 75% Mo and 25% Pa", "family": "dipole layers between amorphous silica and largely crystalline hafnia", "design": {"dopant": "Pa", "codopant": "Mo", "share": 75}, "added_cations_1e14_per_cm2": {"Mo": 5.44, "Pa": 1.81}, "method": "Learned potentials made this structure. NEP89 quenched the two films, and PET-MAD relaxed them, and then, with every mass set to 25 u, melted the middle of the stack at 5000 K, held it at 3200 K for 4.5 ps, cooled it to 1400 K in 9 ps and then to 100 K, and relaxed it. r²SCAN at 500 eV (PAW, Γ point, dipole correction) then relaxed it for up to 12 steps, towards 0.12 eV/Å. Atoms tagged 0 stayed where the potentials put them, and those tagged 2 moved as one body. The undoped stacks' and crystalline oxides' values were calculated beforehand in the DFT code, with the same PAW files. A threshold shift is the vacuum step of a blank, which is the same stack with a layer of HfO₂, less this stack's.", "check_against_measurements": "This method missed its check: for six elements, differences between mean shifts were 0.32 V off, where 0.25 was allowed and predicting no change gives 0.44. That supports a large change's direction, and not its size. The other quantities are unchecked. No measured shift was compared for Mo. No measured shift was compared for Pa.", "limits": "There is no silicon channel, gate metal or fixed charge, and the layer was put at the interface by hand. The potentials have no explicit long-range electrostatics. PET-MAD's energies favour large dipoles more than r²SCAN's do, so it probably exaggerates differences between layers. The slab's free faces can set its gap. The melt's height is fixed by an assumed volume for each oxide, which the added thickness mostly repeats.", "note": "This is one small glass. Its step scatters from glass to glass by 0.6 to 1.2 V, depending on the layer, so only the mean of many is a prediction. A state's shares are as the DFT code divides it among the atoms, and another division would give other shares.", "zero_of_the_shifts": "The blank only adds HfO₂ to HfO₂, which should shift nothing, yet its vacuum step lies 0.26 ± 0.05 V from that of the stack with no layer, for an unknown cause. So the zero of these shifts is unsure by about that much, and those from the blank were mostly more negative than the measured ones. This layer's mean shift is negative from the blank and positive from the stack with no layer, so the calculation doesn't show which way it moves a threshold.", "threshold_shift_of_all_cells_V": {"mean": -0.238, "standard_error": 0.08, "cells": 124, "mean_from_the_stack_with_no_layer": 0.026}, "r2SCAN": {"vacuum_step_hafnia_less_silica_eV": -0.527, "slab_gap_eV": 1.883, "highest_filled_state_shares": {"O": 0.95, "Si": 0.0, "Hf": 0.05, "Mo": 0.0, "Pa": 0.0}, "lowest_empty_state_shares": {"O": 0.38, "Si": 0.0, "Hf": 0.02, "Mo": 0.55, "Pa": 0.05}, "threshold_shift_V": -1.091, "largest_force_left_eV_per_angstrom": 0.111, "dopants": {"Mo": {"effective_coordination_number": 4.11, "oxygen_bond_angstrom": 1.797, "share_of_its_oxygens_on_Si": 0.04, "share_of_its_oxygens_on_Hf": 0.6}, "Pa": {"effective_coordination_number": 4.1, "oxygen_bond_angstrom": 2.076, "share_of_its_oxygens_on_Si": 0.33, "share_of_its_oxygens_on_Hf": 0.44}}, "Si_O_Si_bridges": 44, "oxygens_on_one_Si": 8, "O_O_bonds": 0}, "structure_from_the_learned_potentials": {"cell_angstrom": [10.5, 10.5, 31.0], "elements": "O O O O O O Si Si O Si Si O Si Si O O O Si O O O O O Si O Si O O O O O O Si O O Si Si Si O Si O O O O Si O O O Si O O Si Si Si O Si O O O Si O Si O O O Si O O O Si O O O Hf O Hf O O Hf O O O O O Hf Hf O O O O O O Hf O Hf O O O O Hf O O O O O O Hf Hf Hf Hf O O Hf O O O Hf Hf O O O Hf O O O Hf Hf Hf O Hf O O O Hf Hf O O Hf O O O O O Hf O Mo O O O O O O O O O Mo Mo O Mo O Mo O O O Mo O Pa O O Pa O O O O O", "tags": "0100101101011100000011111000011001011101100101010000111000100011111111112112211222121222121121121111222111121211222221222121222221211211121121111111111111111111111111111111111", "positions_angstrom": [[6.141, 8.973, 7.529], [8.284, 3.694, 16.058], [9.391, 1.949, 9.289], [10.166, 5.298, 6.483], [0.724, 7.579, 10.022], [6.963, 2.756, 8.642], [8.345, 3.192, 9.352], [2.334, 0.727, 12.868], [1.742, 6.793, 5.711], [4.182, 10.322, 10.666], [8.683, 5.002, 7.089], [4.531, 8.855, 17.465], [9.016, 4.228, 11.961], [3.24, 6.33, 12.078], [5.403, 3.307, 6.684], [3.148, 7.397, 7.888], [1.824, 9.548, 8.212], [3.17, 6.574, 6.483], [3.683, 3.306, 8.662], [4.172, 9.455, 9.278], [5.292, 9.598, 11.604], [9.462, 2.953, 12.902], [9.188, 7.305, 11.584], [3.992, 2.911, 10.193], [3.971, 6.25, 10.61], [0.199, 6.823, 6.233], [8.494, 9.266, 6.805], [4.538, 7.1, 5.755], [6.724, 8.22, 5.234], [4.505, 1.375, 10.312], [3.783, 3.718, 18.634], [7.877, 6.436, 6.868], [0.592, 8.653, 8.799], [1.416, 3.711, 13.584], [10.077, 9.801, 9.282], [9.045, 0.425, 9.77], [0.198, 6.647, 11.254], [5.358, 8.506, 12.811], [7.638, 0.006, 9.043], [7.692, 6.674, 11.935], [4.075, 7.519, 12.785], [3.407, 5.007, 6.735], [8.854, 4.558, 8.662], [2.597, 3.228, 11.0], [5.357, 8.448, 6.172], [8.068, 5.293, 12.742], [4.016, 9.436, 6.514], [0.728, 1.01, 12.747], [8.147, 7.855, 6.023], [7.968, 3.675, 6.404], [6.979, 1.038, 6.696], [7.304, 10.127, 7.517], [7.729, 8.571, 19.93], [5.337, 5.46, 10.187], [9.939, 5.163, 17.394], [4.506, 4.257, 7.65], [0.11, 7.644, 7.635], [5.345, 5.358, 8.564], [6.8, 7.74, 12.753], [3.329, 9.028, 7.962], [9.567, 7.525, 5.255], [6.842, 2.643, 7.032], [8.066, 3.508, 10.886], [8.991, 0.594, 11.394], [2.792, 10.379, 11.549], [9.641, 1.298, 12.707], [5.176, 3.915, 10.712], [0.446, 7.549, 17.624], [6.707, 6.197, 10.694], [2.695, 3.518, 12.62], [2.6, 10.498, 14.271], [3.272, 2.06, 13.075], [10.345, 3.603, 25.764], [10.098, 3.622, 20.563], [1.221, 4.272, 19.48], [10.344, 10.293, 24.239], [5.094, 9.175, 23.952], [6.842, 5.338, 22.07], [1.314, 5.789, 18.182], [5.093, 6.453, 23.752], [5.094, 3.924, 23.942], [6.842, 3.604, 25.762], [5.161, 6.489, 16.232], [8.594, 9.178, 23.946], [5.023, 1.0, 21.572], [6.844, 5.042, 24.233], [10.346, 6.409, 25.704], [10.342, 1.16, 25.716], [5.331, 0.083, 19.888], [1.593, 9.174, 23.947], [6.916, 7.849, 21.247], [6.784, 0.202, 22.18], [1.593, 7.701, 25.336], [1.653, 6.735, 20.068], [3.046, 3.606, 20.488], [8.595, 3.928, 23.95], [8.524, 5.029, 19.968], [6.321, 0.94, 15.493], [3.036, 1.446, 20.139], [3.702, 9.92, 19.113], [5.102, 1.202, 23.755], [8.594, 6.456, 23.75], [3.341, 8.849, 25.766], [10.398, 1.498, 20.089], [4.338, 7.992, 19.868], [3.354, 0.085, 22.206], [6.712, 4.062, 20.475], [1.594, 2.454, 25.341], [4.979, 6.752, 21.506], [5.093, 7.702, 25.339], [10.089, 5.026, 22.029], [4.446, 3.818, 15.866], [10.346, 5.04, 24.233], [3.344, 6.407, 25.708], [1.598, 6.451, 23.75], [10.342, 8.851, 25.763], [3.344, 10.288, 24.238], [4.973, 2.775, 17.498], [6.843, 6.41, 25.707], [6.844, 8.852, 25.765], [8.595, 1.208, 23.755], [1.58, 0.918, 21.548], [1.596, 3.921, 23.946], [8.4, 0.926, 17.205], [3.345, 3.601, 25.763], [3.345, 5.039, 24.233], [8.593, 7.706, 25.335], [5.095, 2.456, 25.337], [3.346, 1.159, 25.707], [8.592, 0.788, 21.554], [1.59, 1.201, 23.758], [2.914, 6.143, 14.724], [5.113, 2.925, 21.04], [6.844, 10.294, 24.24], [8.709, 6.489, 21.568], [10.348, 0.024, 22.165], [3.232, 6.352, 17.763], [8.594, 2.455, 25.342], [6.894, 8.31, 18.591], [1.4, 2.911, 21.566], [6.848, 1.161, 25.715], [6.678, 3.377, 18.442], [0.493, 1.951, 16.967], [5.402, 7.107, 18.268], [3.571, 4.867, 12.739], [7.902, 0.209, 15.546], [1.83, 4.647, 16.555], [2.24, 10.125, 17.491], [8.192, 2.71, 21.181], [10.224, 5.789, 14.579], [7.18, 5.813, 17.6], [10.202, 9.736, 15.739], [4.324, 0.944, 17.433], [3.226, 7.765, 22.191], [10.43, 10.083, 18.332], [8.263, 4.454, 17.64], [9.969, 1.259, 18.173], [8.811, 0.732, 13.986], [0.924, 9.02, 16.736], [8.182, 10.123, 20.036], [1.652, 7.902, 21.357], [1.864, 9.477, 20.405], [7.593, 9.072, 15.654], [5.24, 9.244, 14.236], [3.683, 5.502, 16.063], [3.647, 5.114, 21.747], [0.136, 4.127, 15.22], [10.258, 5.04, 11.261], [9.198, 3.03, 18.677], [3.96, 9.931, 15.759], [5.575, 5.7, 19.809], [9.067, 7.658, 20.013], [2.192, 8.395, 15.669], [0.058, 7.758, 22.085], [1.624, 6.593, 12.09]]}, "structure_after_r2SCAN": {"cell_angstrom": [10.5, 10.5, 31.0], "elements": "O O O O O O Si Si O Si Si O Si Si O O O Si O O O O O Si O Si O O O O O O Si O O Si Si Si O Si O O O O Si O O O Si O O Si Si Si O Si O O O Si O Si O O O Si O O O Si O O O Hf O Hf O O Hf O O O O O Hf Hf O O O O O O Hf O Hf O O O O Hf O O O O O O Hf Hf Hf Hf O O Hf O O O Hf Hf O O O Hf O O O Hf Hf Hf O Hf O O O Hf Hf O O Hf O O O O O Hf O Mo O O O O O O O O O Mo Mo O Mo O Mo O O O Mo O Pa O O Pa O O O O O", "tags": "0100101101011100000011111000011001011101100101010000111000100011111111112112211222121222121121121111222111121211222221222121222221211211121121111111111111111111111111111111111", "positions_angstrom": [[6.141, 8.973, 7.529], [8.464, 3.617, 16.153], [9.391, 1.949, 9.289], [10.166, 5.298, 6.483], [0.748, 7.58, 10.019], [6.963, 2.756, 8.642], [8.347, 3.194, 9.361], [2.443, 0.714, 12.956], [1.742, 6.793, 5.711], [4.219, 10.303, 10.684], [8.683, 5.002, 7.089], [4.701, 8.787, 17.533], [9.081, 4.206, 11.973], [3.278, 6.34, 12.069], [5.403, 3.307, 6.684], [3.148, 7.397, 7.888], [1.824, 9.548, 8.212], [3.17, 6.574, 6.483], [3.683, 3.306, 8.662], [4.172, 9.455, 9.278], [5.365, 9.585, 11.592], [9.56, 2.922, 12.884], [9.224, 7.278, 11.583], [3.99, 2.903, 10.194], [4.0, 6.249, 10.599], [0.199, 6.823, 6.233], [8.494, 9.266, 6.805], [4.538, 7.1, 5.755], [6.724, 8.22, 5.234], [4.488, 1.362, 10.313], [3.977, 3.615, 18.71], [7.877, 6.436, 6.868], [0.592, 8.653, 8.799], [1.494, 3.671, 13.646], [10.077, 9.801, 9.282], [9.053, 0.427, 9.776], [0.236, 6.639, 11.251], [5.416, 8.497, 12.814], [7.638, 0.006, 9.043], [7.732, 6.636, 11.938], [4.12, 7.525, 12.769], [3.407, 5.007, 6.735], [8.854, 4.558, 8.662], [2.596, 3.236, 11.002], [5.357, 8.448, 6.172], [8.131, 5.268, 12.752], [4.016, 9.436, 6.514], [0.826, 0.968, 12.813], [8.147, 7.855, 6.023], [7.968, 3.675, 6.404], [6.979, 1.038, 6.696], [7.304, 10.127, 7.517], [7.906, 8.492, 20.041], [5.359, 5.442, 10.19], [10.13, 5.051, 17.499], [4.506, 4.257, 7.65], [0.11, 7.644, 7.635], [5.345, 5.358, 8.564], [6.842, 7.707, 12.746], [3.329, 9.028, 7.962], [9.567, 7.525, 5.255], [6.842, 2.643, 7.032], [8.104, 3.505, 10.902], [9.076, 0.579, 11.412], [2.877, 10.328, 11.648], [9.738, 1.272, 12.728], [5.188, 3.895, 10.706], [0.64, 7.464, 17.633], [6.741, 6.148, 10.703], [2.731, 3.512, 12.621], [2.762, 10.588, 14.408], [3.365, 2.071, 13.046], [10.519, 3.513, 25.873], [10.279, 3.54, 20.647], [1.404, 4.187, 19.544], [10.517, 10.204, 24.348], [5.267, 9.086, 24.06], [7.017, 5.254, 22.166], [1.495, 5.713, 18.264], [5.267, 6.364, 23.861], [5.268, 3.834, 24.051], [7.015, 3.514, 25.871], [5.331, 6.44, 16.321], [8.767, 9.089, 24.055], [5.205, 0.914, 21.692], [7.017, 4.952, 24.341], [10.52, 6.32, 25.813], [10.515, 1.07, 25.825], [5.501, 0.002, 19.993], [1.766, 9.084, 24.056], [7.086, 7.773, 21.346], [6.961, 0.114, 22.282], [1.766, 7.612, 25.445], [1.78, 6.662, 20.131], [3.216, 3.5, 20.566], [8.768, 3.839, 24.059], [8.696, 4.942, 20.044], [6.448, 0.839, 15.58], [3.204, 1.357, 20.231], [3.886, 9.853, 19.214], [5.275, 1.113, 23.864], [8.767, 6.366, 23.858], [3.514, 8.76, 25.875], [10.587, 1.413, 20.158], [4.507, 7.92, 19.955], [3.537, 0.002, 22.302], [6.883, 3.988, 20.582], [1.767, 2.365, 25.45], [5.139, 6.666, 21.609], [5.266, 7.613, 25.448], [10.261, 4.933, 22.116], [4.627, 3.744, 15.96], [10.519, 4.95, 24.342], [3.518, 6.317, 25.817], [1.772, 6.361, 23.859], [10.515, 8.761, 25.872], [3.517, 10.198, 24.347], [5.168, 2.704, 17.574], [7.016, 6.32, 25.816], [7.018, 8.762, 25.874], [8.768, 1.118, 23.864], [1.755, 0.825, 21.663], [1.769, 3.832, 24.055], [8.598, 0.819, 17.245], [3.518, 3.511, 25.872], [3.518, 4.95, 24.342], [8.766, 7.616, 25.443], [5.269, 2.366, 25.446], [3.52, 1.069, 25.816], [8.758, 0.714, 21.669], [1.763, 1.112, 23.867], [3.13, 6.079, 14.801], [5.293, 2.831, 21.132], [7.017, 10.204, 24.349], [8.88, 6.393, 21.671], [10.518, -0.045, 22.265], [3.414, 6.248, 17.865], [8.768, 2.366, 25.45], [7.078, 8.225, 18.694], [1.577, 2.823, 21.65], [7.022, 1.071, 25.824], [6.858, 3.312, 18.538], [0.659, 1.923, 17.068], [5.579, 7.039, 18.366], [3.594, 4.872, 12.72], [8.048, 0.142, 15.596], [1.996, 4.601, 16.599], [2.431, 10.073, 17.547], [8.376, 2.634, 21.272], [10.258, 5.594, 14.68], [7.36, 5.737, 17.672], [10.391, 9.67, 15.79], [4.508, 0.881, 17.512], [3.388, 7.67, 22.287], [10.628, 10.012, 18.373], [8.431, 4.377, 17.74], [10.141, 1.193, 18.27], [8.937, 0.724, 14.04], [1.106, 8.967, 16.799], [8.375, 10.044, 20.141], [1.816, 7.808, 21.445], [2.032, 9.394, 20.512], [7.757, 9.001, 15.644], [5.321, 9.222, 14.252], [3.87, 5.436, 16.154], [3.822, 5.023, 21.806], [0.295, 3.998, 15.367], [10.32, 5.024, 11.264], [9.359, 2.93, 18.762], [4.13, 9.882, 15.857], [5.757, 5.629, 19.901], [9.239, 7.571, 20.121], [2.406, 8.39, 15.718], [0.236, 7.689, 22.192], [1.664, 6.618, 12.089]]}, "run_times": ["melt and quench of 2 cells with the learned potential PET-MAD, 64 runs (175 atoms): 2,319 to 5,600 s each on 4 vCPUs (AMD EPYC, Intel Xeon).", "r²SCAN relaxation, 127 runs (175 atoms): 278 to 2,631 s each on 16 vCPUs (AMD EPYC, Intel Xeon).", "HSE06 single point, 4 runs (175 atoms): 526 to 1,227 s each on 16 vCPUs (AMD EPYC, Intel Xeon)."]}